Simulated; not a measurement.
{"formula": "NiPdO3", "space_group": "R-3", "property": "surface energy and band edges", "of": {"face": "(0 0 0 1)", "termination": "Ni, with 3 O at 0.84 Å beneath it as cut"}, "method": {"name": "r²SCAN+U (U = 2.4 eV on Ni) on a slab, with HSE06 for the band edges that are marked so", "program": "our DFT code", "known_error": "Magnets with a gap are untested, and on ten faces of other crystals ionisation energies were on average 0.8 eV too low in r²SCAN and 0.4 eV off in HSE06, and up to 1.7 and 1.1 too low. No slab in those tests had a U."}, "notes": ["The slab was started in the crystal's magnetic order, and no other was tried at the face.", "The moments are sizes, for each element's outermost atoms, however deep those lie. Each is within a sphere whose radius is about 0.4 of its atom's shortest bond, so a change in that bond at the face changes the value by that alone.", "The cut breaks 26.7 Ni–O (2.14 Å) bonds per nm², for the two new faces together.", "With a U, the d or f electrons at a face may have several states, and no other was sought.", "The slab is bare and stoichiometric. A learned potential (PET-OMat) chose its cut and starting positions, from which r²SCAN+U relaxed it, with its middle held. A reconstruction may have been missed.", "The remaining notes are on the crystal's structure and ground state.", "In our tests on oxides of divalent Mn or Ni, the gap in r²SCAN with a U was mostly too narrow, by up to 1.8 eV.", "r²SCAN+U can choose the wrong magnetic order, or give one to a crystal that really has none."], "values": {"surface_energy_J_per_m2": 0.98, "ionisation_energy_eV": 5.89, "electron_affinity_eV": 4.18, "ionisation_energy_hse06_eV": 6.62, "electron_affinity_hse06_eV": 3.82, "gap_at_face_eV": 1.71, "tensile_surface_stress_averaged_over_directions_N_per_m": -0.7, "outer_atoms_move_out_from_slab_middle_A": {"Ni": -0.44}, "moment_within_spheres_of_topmost_atoms_μB": {"Ni": 1.54}, "their_moment_within_spheres_in_the_crystal_μB": {"Ni": 1.65}}, "structure": {"cell": {"a": 5.096, "c": 13.755}, "sites": [["Ni", "6c", 0, 0, 0.1434], ["Pd", "6c", 0, 0, 0.3429], ["O", "18f", 0.0071, 0.3076, 0.2507]], "relaxed_in": "r²SCAN+U (U = 2.4 eV on Ni)", "starting_structure": "a guess, made by putting other elements into another crystal's structure, and relaxing or resizing it with learned potentials", "slab": {"atoms": 50, "thickness_A": 22.9, "surface_cell": {"a": 5.1, "b": 5.1, "gamma": 120.0}}}, "ground_state": {"method": "r²SCAN+U", "program": "our DFT code", "energy_above_hull_meV_per_atom": 0, "magnetic_order": "antiferromagnetic"}, "repeats": [{"of": "a slab", "report": ["VASP repeated this slab, with its atoms where our DFT code left them. Its figures, with our DFT code's in brackets, are: surface energy 1.01 J/m² (0.98 J/m²); surface stress -0.7 N/m (-0.7 N/m); ionisation energy 5.82 eV (5.89 eV); electron affinity 4.11 eV (4.18 eV).", "Its runs were for 2 slabs together."], "run_times": {"this_calculation": ["Our DFT code, r²SCAN+U single point (10 atoms, 98 k-points, spin-polarised): 10 s on 4 vCPUs (AMD EPYC)."]}}], "run_times": {"this_property": ["The learned potential PET-OMat, first guess at the structure, which DFT may not use (10 atoms): 10 s on 4 vCPUs (AMD EPYC).", "The learned potential PET-OMat, screening and relaxations of candidate slabs, 3 runs (at most 96 atoms): from 49 s (1 face) to 4.4 min (14 faces) on 16 vCPUs, summing to 6.1 min.", "Our DFT code, r²SCAN+U relaxation in a fixed cell, 6 runs (spin-polarised, cell with vacuum): from 16 s (30 atoms, 16 k-points, 3 steps) to 3.2 min (90 atoms, 10 k-points, 5 steps) on 16 vCPUs (AMD EPYC), summing to 8.2 min.", "Our DFT code, r²SCAN+U single point, 4 runs (spin-polarised): from 21 s (10 atoms, 96 k-points) to 65 s (10 atoms, 360 k-points) on 4 vCPUs (AMD EPYC), summing to 2.5 min.", "Our DFT code, r²SCAN+U single point, 8 runs (spin-polarised): from 17 s (30 atoms, 12 k-points, cell with vacuum) to 4.0 min (90 atoms, 18 k-points, cell with vacuum) on 16 vCPUs (AMD EPYC), summing to 11 min.", "Our DFT code, r²SCAN+U single point with band energies, 3 runs (spin-polarised, cell with vacuum): from 49 s (50 atoms, 16 k-points, bands at 14 k-points) to 5.0 min (90 atoms, 18 k-points, bands at 22 k-points) on 16 vCPUs (AMD EPYC), summing to 9.2 min.", "Our DFT code, r²SCAN+U single point with band energies (10 atoms, 4×4×4 k-mesh, bands at 1 k-point, spin-polarised): 11 s on 4 vCPUs (AMD EPYC).", "Our DFT code, HSE06 single point with band energies (10 atoms, 4×4×4 k-mesh, bands at 5 k-points, spin-polarised): 36 s on 16 vCPUs (AMD EPYC).", "Our DFT code, HSE06 single point, 3 runs (spin-polarised, cell with vacuum): from 82 s (30 atoms, 9 k-points) to 13 min (60 atoms, 8 k-points) on 16 vCPUs (AMD EPYC), summing to 17 min.", "Together these used 14 vCPU-hours.", "These runs were for 3 cuts of its faces together."]}}